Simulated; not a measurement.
{"material": "amorphous Tm₀.₆Al₀.₄O₀.₉₁N₀.₃₉ on InGaAs₂", "family": "amorphous insulators on silicon, germanium and other cubic channels", "design": {"channel": "InGaAs2", "host": "Tm", "guest": "Al", "share": 0.4, "nitrogen": 0.3}, "what": "band alignment of amorphous Tm₀.₆Al₀.₄O₀.₉₁N₀.₃₉ and InGaAs₂(001), as the mean of 10 stacks", "method": "A stack is periodic, with two abrupt interfaces on InGaAs₂(001), and has no native oxide, interlayer, hydrogen or fixed charge. Both of the channel's faces end in Ga and In. The insulator has just enough extra anions to take the electrons of the faces' cut bonds. The channel is an unstrained, ordered cell of eight atoms, and not a random alloy. The insulator was melted and quenched between the faces by the learned potential PET-MAD, with every mass set to 25 u, under restraints that keep the channel whole, its back bonds free of anions, the anions apart and the film unpolarised. Then r²SCAN relaxed it for up to about eight steps at one k-point, with the channel's inner planes held, and lined up the two sides by the potentials at their atoms. The insulator's edges are medians over 6 cells of the glass alone, which PET-MAD quenched and r²SCAN relaxed. They are from PBE0 with 1/ε∞ of exact exchange, in one snapshot of PET-MAD's zero-point and 300 K vibrations. The channel's edges are HSE06's at r²SCAN's lattice, with the valence edge raised as spin–orbit coupling raises r²SCAN's. The code is our DFT code, but for the channel's lattice and spin–orbit shift and the glass's ε∞, which are VASP's. The optical permittivity is from r²SCAN in VASP.", "check_against_measurements": {"summary": "This method failed its check, against internal photoemission from one group on 12 channels and photoemission from seven groups on silicon. Between channels, a change in the insulator's conduction edge over the channel's valence edge was 0.68 eV off (root mean square), where 0.5 was allowed and predicting no change gives 0.70. A change of insulator was 0.69 eV off for electrons, against 0.64, and 0.87 for holes, against 0.92. Without silica, both were about twice as far off as predicting no change. Against internal photoemission, the conduction edges of insulators other than silica lay 0.5 eV too low on silicon, on average, and 0.5 eV too high on germanium. Barriers for holes were 0.7 eV too high on average, and Al₂O₃'s and HfO₂'s on silicon 0.9 to 2.3 eV too high. Nine of the alloy channels weren't compared, SiGe among them. The channel's gap, which the barrier for electrons subtracts, is unchecked, as are the density, the permittivity and the bonds.", "properties": {}}, "known_limit": "Where our DFT code holds a lanthanide's 4f shell in the core, it uses pslibrary's PAW files with an added f projector. That projector was set by agreement with VASP, so a repeat in VASP isn't wholly independent.", "caveats": ["The potential feels no long-range field, and it sets where the ions near the interface end up, and so the interface's dipole. Melting eight pairs again in r²SCAN moved their mean barriers by up to 0.7 eV, and the standard errors leave that out.", "A stack has a gap if r²SCAN gives it over 0.3 eV at its one k-point. The others are averaged in, and the mean is unsound if they are the majority.", "The learned potential treated Tm as Lu. DFT has Tm with its 4f shell in the core, so the edges leave out any 4f levels.", "By our own rule, a cell is partly crystallised if its cations' strongest Bragg peak is over half a perfect crystal's. Glassy ones have 0.15 to 0.4 of it, and some lie between.", "The hybrid's gaps of these glasses can miss those of real films by about 2 eV either way. Silica's is 9.9 eV against a measured 8.9 (Afanas'ev and Stesmans, 2000)."], "percent_of_stacks_with_a_gap": 80.0, "channel_gap_ev": 0.52, "values": {"electron_barrier_ev": 2.211, "hole_barrier_ev": 1.447, "insulator_gap_ev": 4.179, "density_g_cm3": 7.079, "optical_permittivity": 4.012}, "standard_errors_of_sampling": {"electron_barrier_ev": 0.1, "hole_barrier_ev": 0.119, "insulator_gap_ev": 0.081, "density_g_cm3": 0.057, "optical_permittivity": 0.032}, "standard_deviation_between_stacks_ev": 0.241, "with_the_glass_edges_from": {"r2scan": {"electron_barrier_ev": 1.745, "hole_barrier_ev": 0.611}, "hse06": {"electron_barrier_ev": 1.996, "hole_barrier_ev": 1.154}, "dielectric_dependent_pbe0_at_rest": {"electron_barrier_ev": 2.328, "hole_barrier_ev": 1.55}}, "partly_crystallised_but_counted_with_the_rest": {"stacks": "0 of 10", "cells_of_the_glass": "0 of 6"}, "definitions": "The barrier for holes is the channel's valence edge less the insulator's, and that for electrons is the insulator's conduction edge less the channel's. By our own rule, the glass's valence edge passes over one filled level for every 20 anions, which in oxides usually puts it 0.2 to 0.7 eV under the highest, and with nitrogen can put it further. Its conduction edge passes over up to as many empty levels that are spread over fewer than ten atoms.", "run_times": ["r²SCAN and HSE06 on the channel's crystal in our DFT code (8 atoms): 279 s on 16 vCPUs (AMD EPYC).", "melt, quench and vibrations of the glass with PET-MAD, 6 runs (115 atoms): 2,224 to 2,923 s each on 4 vCPUs (AMD EPYC).", "r²SCAN relaxation of the glass in our DFT code, 6 runs (115 atoms): 216 to 487 s each on 16 vCPUs (AMD EPYC, Intel Xeon).", "levels of the glass in our DFT code, once with HSE06 and twice with dielectric-dependent PBE0, 6 runs (115 atoms): 228 to 716 s each on 16 vCPUs (AMD EPYC, Intel Xeon).", "melt and quench of the insulator on the channel with PET-MAD, 10 runs (253 atoms): 546 to 1,630 s each on 16 vCPUs (AMD EPYC, Intel Xeon).", "r²SCAN relaxation of the stack in our DFT code, 10 runs (253 atoms): 312 to 1,015 s each on 16 vCPUs (Intel Xeon)."]}